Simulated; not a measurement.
{"formula": "Sc3RuRh2Ge3", "space_group": "Amm2", "property": "relaxed structure and formation energy", "method": {"name": "r²SCAN", "program": "dft", "known_error": "On alloys and other crystals with few anions or none in our tests, it missed measured formation enthalpies by 0.05 eV per atom and volumes by 1.5% on average. Its competing phases and elements may have used one too. Put on one zero, their energies agreed within 0.13 meV per atom in nine of ten, but about one magnetic run in fifty ended in another state."}, "notes": ["A learned potential took the relaxation's first steps, and DFT finished it. No distortion of lower symmetry was looked for, except any that an order of spins or orbitals brings, so the crystal may be unstable against one.", "The hull is built from a list of measured and predicted phases of these elements, in the same method. Most of those were relaxed by a learned potential and then loosely by DFT, which in a few left the potential's cell as it was.", "In our tests the cohesive energies of 22 transition metals missed by 0.4 eV per atom on average, and a compound carries its elements' errors in proportion.", "The states at the Fermi level are averaged over about 0.1 eV.", "A label such as Sc1 counts that element's sites, in the structure's order.", "The formation energy is relative to hcp Sc (ferromagnetic in r²SCAN, unlike the real metal; the moments lower that metal by about 40 meV per Sc atom), hcp Ru, fcc Rh and diamond Ge.", "Our list of phases has no other structure of this formula, so none was compared."], "structure": {"cell": {"a": 3.73, "b": 11.643, "c": 6.771}, "sites": [["Sc", "2a", 0, 0, 0], ["Sc", "4d", 0, 0.2057, 0.3757], ["Ru", "2b", 0.5, 0, 0.341], ["Rh", "4e", 0.5, 0.123, 0.7075], ["Ge", "2a", 0, 0, 0.5847], ["Ge", "4e", 0.5, 0.1667, 0.084]], "relaxed_in": "r²SCAN", "before_relaxation": {"source": "a calculated one from the Open Quantum Materials Database", "space_group": "Amm2", "cell": {"a": 3.751, "b": 11.712, "c": 6.806}, "sites": [["Sc", "2a", 0, 0, 0], ["Sc", "4d", 0, 0.2074, 0.374], ["Ru", "2b", 0.5, 0, 0.338], ["Rh", "4e", 0.5, 0.1235, 0.7067], ["Ge", "2a", 0, 0, 0.5829], ["Ge", "4e", 0.5, 0.1663, 0.0834]]}}, "values": {"formation_energy_eV_per_atom": -0.984, "energy_above_hull_meV_per_atom": 3, "cohesive_energy_eV_per_atom": 5.53, "band_gap_eV": 0.0, "states_at_fermi_level_per_eV_per_atom": 0.36, "unenhanced_sommerfeld_coefficient_mJ_per_K2_per_mol_of_atoms": 0.86, "density_g_per_cm3": 7.45, "volume_Å3_per_atom": 16.33, "magnetic_order": "none", "dimensions_of_bonding": 3, "is_polar": true, "nearest_neighbours_Å": {"Rh–Ge": 2.49, "Ru–Ge": 2.49, "Sc–Ge": 2.75}, "neighbours": {"Sc1": "5 Ge (4 at 2.75 and 1 at 2.81 Å), 2 Ru at 2.97 Å, 4 Rh at 3.07 Å and 4 Sc (2 at 3.49 and 2 at 3.53 Å)", "Sc2": "5 Ge (2 at 2.75, 2 at 2.77 and 1 at 2.78 Å), 4 Rh (2 at 2.96 and 2 at 3.07 Å), 2 Ru at 3.04 Å and 4 Sc (1 at 3.49, 1 at 3.53 and 2 at 3.54 Å)", "Ru": "4 Ge (2 at 2.49 and 2 at 2.61 Å), 2 Rh at 2.86 Å and 6 Sc (2 at 2.97 and 4 at 3.04 Å)", "Rh": "4 Ge (2 at 2.49, 1 at 2.59 and 1 at 2.60 Å), 1 Rh at 2.86 Å, 1 Ru at 2.86 Å and 6 Sc (2 at 2.96 and 4 at 3.07 Å)", "Ge1": "2 Ru at 2.49 Å, 4 Rh at 2.49 Å and 3 Sc (2 at 2.78 and 1 at 2.81 Å)", "Ge2": "2 Rh at 2.59 and 2.60 Å, 1 Ru at 2.61 Å and 6 Sc (4 at 2.75 and 2 at 2.77 Å)"}, "shortest_distances_of_other_pairs_Å": {"Ru–Ru": 3.73, "Ge–Ge": 3.73}, "lowest_mixture_of_other_formulas": [{"formula": "ScRhGe", "space_group": "P-62m", "share_of_atoms": 0.667, "formation_energy_eV_per_atom": -1.055, "structure_is_from": "the Materials Project"}, {"formula": "ScRuGe", "space_group": "P-62m", "share_of_atoms": 0.333, "formation_energy_eV_per_atom": -0.849, "structure_is_from": "the Materials Project"}], "energy_above_that_mixture_meV_per_atom": 3}, "notes_on_the_results": {"notes": ["No lower state came from starting with parallel or opposed spins."]}, "run_times": {"relaxation_and_ground_state": ["The learned potential PET-MAD, first guess at the structure, which DFT may not use (9 atoms): 13 s on 4 vCPUs (AMD EPYC).", "r²SCAN single point, 8 runs (9 atoms): from 16 s (72 k-points, spin-polarised) to 41 s (600 k-points) on 4 vCPUs (AMD EPYC), summing to 3.5 min.", "r²SCAN single point, 5 runs (18 atoms, spin-polarised, light settings): from 22 s (128 k-points) to 40 s (168 k-points) on 16 vCPUs (AMD EPYC), summing to 2.4 min.", "r²SCAN relaxation, 2 runs (9 atoms): 14 s (240 k-points, 5 steps) and 18 s (600 k-points, 4 steps) on 16 vCPUs (AMD EPYC).", "r²SCAN single point with band energies (9 atoms, 324 k-points, bands at 264 k-points): 21 s on 16 vCPUs (AMD EPYC).", "Together these used 68 vCPU-minutes."]}}